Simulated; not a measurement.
{"formula": "LaZrSbO6", "space_group": "P-31c", "property": "orbital make-up of the electronic states", "method": {"name": "r²SCAN, with Löwdin's projections of the states", "program": "our DFT code", "known_error": "In our tests on 61 crystals, our DFT code and VASP agreed within 0.05 eV on a centre and 1 point on a share nine times in ten, but another choice of orbitals often changes a share by 10 to 60% of itself, and typically moves a centre by 0.1 eV, or by 0.3 for an early metal's d and 0.7 for a metal's p."}, "notes": ["Our DFT code projects the states on free atoms' orbitals, made orthogonal by Löwdin's method, and our own script averages over energy, so counts and shares are approximate.", "A shell's centre is the mean energy of the middle 80% of its filled states, over all its element's atoms, and its marks are the means around their 10% and 90% points. Its count includes its share of the bonds, so a formally empty shell has one too.", "What a shell has below the lowest energy that is counted, as in the 2s bands of N, O and F, is left out, so its count can be short.", "Energies are from the valence-band top, and states are counted down to −12 eV, or −17 for Sb 5s. A shell may have gaps between its marks, so its centre is a mean and needn't be a level. Weight in a distant band can pull a mark far out, and the centre too.", "The shares of the highest filled and the lowest empty state are means over any states that are degenerate with them. Those within 0.3 eV can differ, since a flatter band nearby can outweigh that state.", "The rest of the states lies in shells that aren't named, such as most elements' outer s, or in no orbital, as between the atoms. Most metals' empty p shells aren't projected on, so their neighbours' counts and shares take in part of that weight.", "The d shell of La is wide enough to take in part of the neighbours' states, so its weight in the filled states can be too high.", "The f shell of La is empty in the free atom, so its count is mixed in from other states, and its weight in the filled states depends much on the projection.", "r²SCAN puts the empty f levels of La too low, so their share of the lowest empty states can be too high.", "These states are calculated without spin–orbit coupling, which would split Sb 5p.", "The remaining notes are on the crystal's structure and ground state.", "The gap in r²SCAN is typically 20 to 30% too narrow, by our tests."], "structure": {"cell": {"a": 5.422, "c": 10.268}, "sites": [["La", "2b", 0, 0, 0], ["Zr", "2c", "1/3", "2/3", 0.25], ["Sb", "2d", "2/3", "1/3", 0.25], ["O", "12i", 0.0158, 0.3753, 0.6422]], "relaxed_in": "r²SCAN", "starting_structure": "a calculated one from the Alexandria database"}, "values": {"filled_shells": {"La 5d": {"electrons_per_atom": 1.0, "centre_eV": -2.22, "lower_mark_eV": -4.3, "upper_mark_eV": -0.7}, "La 4f": {"electrons_per_atom": 0.2, "centre_eV": -1.19, "lower_mark_eV": -3.3, "upper_mark_eV": -0.3}, "Zr 4d": {"electrons_per_atom": 1.7, "centre_eV": -2.58, "lower_mark_eV": -4.3, "upper_mark_eV": -1.0}, "Sb 5s": {"electrons_per_atom": 0.7, "centre_eV": -7.02, "lower_mark_eV": -7.9, "upper_mark_eV": -6.6}, "Sb 5p": {"electrons_per_atom": 1.0, "centre_eV": -3.99, "lower_mark_eV": -4.3, "upper_mark_eV": -2.9}, "O 2p": {"electrons_per_atom": 4.9, "centre_eV": -1.64, "lower_mark_eV": -4.1, "upper_mark_eV": -0.3}}, "shares_within_0.3_eV_of_the_valence_band_top_percent": {"O 2p": 95, "La 5d": 1, "Zr 4d": 1, "La 4f": 1, "the rest": 2}, "shares_within_0.3_eV_of_the_conduction_band_bottom_percent": {"Zr 4d": 36, "Sb 5s": 23, "O 2p": 16, "La 4f": 5, "La 5d": 4, "the rest": 15}, "shares_of_the_highest_filled_state_percent": {"O 2p": 96, "La 4f": 1, "the rest": 2}, "shares_of_the_lowest_empty_state_percent": {"Zr 4d": 27, "Sb 5s": 21, "O 2p": 14, "La 5d": 1, "the rest": 37}}, "ground_state": {"method": "r²SCAN", "program": "our DFT code", "energy_above_hull_meV_per_atom": 48, "magnetic_order": "none"}, "run_times": {"this_property": ["Our DFT code, r²SCAN single point with density of states (18 atoms, 108 k-points, 864-point k-mesh for the density of states): 33 s on 16 vCPUs (AMD EPYC)."]}}